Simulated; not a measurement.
{"material": "amorphous La₀.₅Y₀.₅O₀.₉₁N₀.₃₉ on GaN", "family": "amorphous insulators on GaN and silicon carbide", "design": {"channel": "GaN", "host": "La", "guest": "Y", "share": 0.5, "nitrogen": 0.3}, "what": "one cell of amorphous La₀.₅Y₀.₅O₀.₉₁N₀.₃₉", "formula": "La21Y21N16O39", "method": "Quenched from the melt with the learned potential PET-MAD, which also gave the vibrations, and relaxed with its cell in r²SCAN (our DFT code). The gap with vibrations is from one snapshot, so its difference from the gap at rest is noisy. A gap is at Γ. It passes over one filled level for every 20 anions, and up to as many empty ones that are spread over fewer than ten atoms. The optical permittivity is from r²SCAN in VASP.", "check_against_measurements": {"summary": "Barriers for holes were compared with 18 photoemission values from three groups, mostly of simple oxides on GaN. A change of insulator within one group's values was 0.63 eV off, against 1.03 eV for predicting no change, but among the metal oxides alone it was hardly better than predicting no change. Barriers for electrons failed the same check (1.6 eV off, no better than no change), and oxynitrides, the interface's own dipole and the other properties are unchecked.", "properties": {"barrier for holes": {"bar": "missed, with an error in a change of 0.63 eV, where 0.5 was allowed and predicting no change gives 1.03", "least_change_taken_as_resolved": "0.65 eV"}}, "failed": {"barrier for electrons": "an error in a change of 1.63 eV, against a bar of 0.50 and 1.60 for predicting no change"}}, "known_limit": "Against 12 measured cases on GaN and SiC, ten of this method's conduction edges were within about 0.8 eV, as often high as low. MgO's was about 3 eV too low, and that of an oxide of Al and Ti 1.5 eV too high. So a change in the barrier for electrons between insulators was no better than predicting none.", "caveats": ["By our own rule, a cell is partly crystallised if its cations' strongest Bragg peak is over half a perfect crystal's. Glassy ones have 0.15 to 0.4 of it, and some lie between.", "The hybrid's gaps of these glasses can miss those of real films by about 2 eV either way. Silica's is 9.9 eV against a measured 8.9 (Afanas'ev and Stesmans, 2000), and MgO's barriers on GaN are 2.3 eV for holes and 0.1 for electrons, against a measured 1.2 and 2.8 (Supardan and colleagues, 2019)."], "quench_ps": 13.8, "partly_crystallised": false, "density_g_cm3": 5.492, "optical_permittivity_zz": 4.797, "gap_ev": {"r2scan": 1.959, "hse06": 2.602, "dielectric_dependent_pbe0": 3.035, "dielectric_dependent_pbe0_with_vibrations": 3.117}, "cations": {"La": {"anions_around": 5.571, "median_bond_angstrom": 2.479}, "Y": {"anions_around": 5.476, "median_bond_angstrom": 2.292}}, "largest_force_left_ev_angstrom": 0.059, "structure_from_learned_potential": {"lattice_angstrom": [[11.963, 0.0, 0.0], [0.0, 11.963, 0.0], [0.0, 0.0, 11.963]], "sites_fractional": [["La", 0.6465, 0.9603, 0.8559], ["O", 0.9815, 0.0786, 0.561], ["N", 0.6336, 0.866, 0.6742], ["Y", 0.4123, 0.2545, 0.6805], ["La", 0.8214, 0.2886, 0.2706], ["Y", 0.7027, 0.2321, 0.8632], ["Y", 0.3042, 0.3899, 0.9694], ["La", 0.1582, 0.6341, 0.0453], ["O", 0.8295, 0.6492, 0.7592], ["N", 0.2614, 0.7145, 0.1833], ["N", 0.9069, 0.5841, 0.325], ["La", 0.1856, 0.7086, 0.7075], ["N", 0.7015, 0.4449, 0.2321], ["Y", 0.63, 0.036, 0.5766], ["N", 0.2509, 0.2969, 0.5902], ["Y", 0.6531, 0.7353, 0.079], ["La", 0.1265, 0.3593, 0.7422], ["O", 0.4505, 0.0832, 0.6165], ["La", 0.1457, 0.0616, 0.2222], ["Y", 0.2622, 0.7771, 0.3629], ["N", 0.4852, 0.1687, 0.3076], ["O", 0.9812, 0.2193, 0.3481], ["Y", 0.8707, 0.534, 0.1396], ["O", 0.2741, 0.832, 0.56], ["Y", 0.9513, 0.2772, 0.9824], ["La", 0.8296, 0.254, 0.5894], ["O", 0.5267, 0.2615, 0.8209], ["O", 0.5308, 0.9125, 0.4582], ["Y", 0.9549, 0.7683, 0.2974], ["La", 0.3567, 0.8828, 0.0764], ["La", 0.1627, 0.0803, 0.913], ["O", 0.0069, 0.4527, 0.8975], ["Y", 0.114, 0.2207, 0.4807], ["O", 0.0136, 0.8042, 0.6741], ["La", 0.9073, 0.7564, 0.9169], ["La", 0.6102, 0.4383, 0.0582], ["O", 0.762, 0.3687, 0.7394], ["La", 0.9356, 0.0533, 0.7666], ["O", 0.4456, 0.9689, 0.8876], ["N", 0.7515, 0.4193, 0.4903], ["La", 0.3113, 0.4575, 0.4997], ["O", 0.9761, 0.6881, 0.0976], ["O", 0.1338, 0.4336, 0.4073], ["O", 0.2639, 0.7695, 0.9195], ["O", 0.7716, 0.6143, 0.9992], ["Y", 0.7266, 0.5746, 0.3664], ["Y", 0.4371, 0.1595, 0.9507], ["O", 0.1565, 0.5543, 0.6161], ["O", 0.6817, 0.7225, 0.2547], ["N", 0.4963, 0.6285, 0.0508], ["Y", 0.3842, 0.572, 0.2056], ["Y", 0.5153, 0.7617, 0.5722], ["Y", 0.4026, 0.659, 0.8869], ["O", 0.1806, 0.0449, 0.4315], ["Y", 0.3681, 0.2777, 0.2166], ["La", 0.3605, 0.9345, 0.7196], ["N", 0.4494, 0.3181, 0.0558], ["N", 0.0392, 0.2059, 0.8258], ["O", 0.2891, 0.2412, 0.8531], ["O", 0.5499, 0.8887, 0.139], ["N", 0.4926, 0.386, 0.5702], ["O", 0.7654, 0.8652, 0.9879], ["O", 0.2086, 0.2303, 0.2943], ["O", 0.61, 0.11, 0.9879], ["O", 0.1821, 0.9824, 0.728], ["La", 0.993, 0.5158, 0.4973], ["O", 0.7893, 0.1039, 0.1992], ["La", 0.3784, 0.0544, 0.4241], ["La", 0.5808, 0.3216, 0.4049], ["O", 0.4069, 0.7193, 0.7143], ["La", 0.6024, 0.0784, 0.1771], ["N", 0.2357, 0.4613, 0.1275], ["La", 0.645, 0.4856, 0.6386], ["O", 0.9582, 0.3749, 0.1502], ["O", 0.0044, 0.3426, 0.5863], ["O", 0.8514, 0.8495, 0.4341], ["Y", 0.1023, 0.927, 0.5548], ["O", 0.992, 0.9303, 0.9254], ["O", 0.4262, 0.6819, 0.3795], ["Y", 0.113, 0.3766, 0.2414], ["O", 0.3577, 0.9129, 0.289], ["O", 0.9748, 0.9434, 0.2247], ["N", 0.7378, 0.0969, 0.7225], ["Y", 0.8945, 0.0113, 0.0664], ["N", 0.7224, 0.1504, 0.4501], ["N", 0.7753, 0.3644, 0.982], ["La", 0.806, 0.7777, 0.6124], ["O", 0.2774, 0.5359, 0.8658], ["N", 0.2953, 0.071, 0.0754], ["La", 0.8747, 0.0368, 0.3845], ["O", 0.4114, 0.4225, 0.3227], ["O", 0.6596, 0.6583, 0.5323], ["Y", 0.8369, 0.4894, 0.8573], ["O", 0.0399, 0.1341, 0.0748], ["O", 0.844, 0.1264, 0.9353], ["Y", 0.5312, 0.8151, 0.3085], ["O", 0.0889, 0.7906, 0.4128]]}, "structure_after_r2scan": {"lattice_angstrom": [[12.203, -0.544, 0.094], [-0.544, 11.842, -0.085], [0.094, -0.085, 11.81]], "sites_fractional": [["La", 0.6384, 0.9502, 0.8571], ["O", 0.9804, 0.0792, 0.5667], ["N", 0.6587, 0.8721, 0.6671], ["Y", 0.4064, 0.2572, 0.6794], ["La", 0.8463, 0.2894, 0.2484], ["Y", 0.6881, 0.2471, 0.8784], ["Y", 0.3848, 0.3865, 0.9421], ["La", 0.1593, 0.5833, 0.0304], ["O", 0.832, 0.6818, 0.795], ["N", 0.287, 0.6841, 0.168], ["N", 0.8831, 0.6067, 0.3334], ["La", 0.1808, 0.7091, 0.7067], ["N", 0.7049, 0.4063, 0.262], ["Y", 0.6267, 0.0443, 0.5817], ["N", 0.2502, 0.298, 0.5952], ["Y", 0.6347, 0.725, 0.0716], ["La", 0.1384, 0.3865, 0.7276], ["O", 0.4476, 0.0866, 0.6146], ["La", 0.1259, 0.0771, 0.2214], ["Y", 0.2528, 0.7202, 0.3562], ["N", 0.4742, 0.1479, 0.3094], ["O", 0.9892, 0.2087, 0.3427], ["Y", 0.8821, 0.5441, 0.1515], ["O", 0.2549, 0.8427, 0.5557], ["Y", 0.9619, 0.3018, 0.9767], ["La", 0.8306, 0.2914, 0.5947], ["O", 0.5257, 0.3438, 0.8119], ["O", 0.5328, 0.9078, 0.4561], ["Y", 0.9578, 0.7806, 0.2909], ["La", 0.3359, 0.8637, 0.0834], ["La", 0.1454, 0.092, 0.9027], ["O", 0.0125, 0.4914, 0.8979], ["Y", 0.111, 0.209, 0.4899], ["O", 0.0184, 0.7328, 0.6217], ["La", 0.9116, 0.777, 0.9501], ["La", 0.6258, 0.4339, 0.092], ["O", 0.7682, 0.3858, 0.762], ["La", 0.9079, 0.0821, 0.7621], ["O", 0.435, 0.9373, 0.89], ["N", 0.7368, 0.4288, 0.5192], ["La", 0.3352, 0.4582, 0.4835], ["O", 0.9974, 0.6906, 0.1075], ["O", 0.1744, 0.5261, 0.3618], ["O", 0.2405, 0.7388, 0.9193], ["O", 0.776, 0.6256, 0.03], ["Y", 0.7109, 0.5597, 0.3812], ["Y", 0.4201, 0.1222, 0.962], ["O", 0.1833, 0.5563, 0.6035], ["O", 0.6063, 0.6612, 0.2412], ["N", 0.4984, 0.5907, 0.0081], ["Y", 0.4027, 0.5547, 0.1828], ["Y", 0.5228, 0.7616, 0.5738], ["Y", 0.3912, 0.6612, 0.8745], ["O", 0.1629, 0.036, 0.4222], ["Y", 0.3743, 0.2658, 0.2136], ["La", 0.342, 0.9391, 0.7151], ["N", 0.4836, 0.2804, 0.0615], ["N", 0.0398, 0.2275, 0.8203], ["O", 0.3172, 0.2162, 0.8538], ["O", 0.5368, 0.8737, 0.1366], ["N", 0.4898, 0.3865, 0.5632], ["O", 0.7576, 0.8739, 0.0034], ["O", 0.2157, 0.2469, 0.3161], ["O", 0.599, 0.0993, 0.9743], ["O", 0.1648, 0.9641, 0.737], ["La", 0.0215, 0.5597, 0.4834], ["O", 0.7771, 0.1049, 0.2048], ["La", 0.362, 0.029, 0.4241], ["La", 0.5894, 0.3017, 0.4115], ["O", 0.4014, 0.7373, 0.71], ["La", 0.5912, 0.0794, 0.1744], ["N", 0.2726, 0.4251, 0.1066], ["La", 0.6245, 0.4787, 0.6683], ["O", 0.9987, 0.4137, 0.148], ["O", 0.0156, 0.3679, 0.5582], ["O", 0.8971, 0.8641, 0.4547], ["Y", 0.0828, 0.9046, 0.5365], ["O", 0.9707, 0.964, 0.9137], ["O", 0.4152, 0.6709, 0.4165], ["Y", 0.1448, 0.388, 0.2409], ["O", 0.3482, 0.8809, 0.295], ["O", 0.9594, 0.9515, 0.211], ["N", 0.7142, 0.12, 0.7372], ["Y", 0.8762, 0.0332, 0.0649], ["N", 0.7287, 0.1593, 0.4626], ["N", 0.7919, 0.3817, 0.0134], ["La", 0.8079, 0.7609, 0.616], ["O", 0.2849, 0.5087, 0.851], ["N", 0.2749, 0.0576, 0.0765], ["La", 0.8668, 0.0455, 0.3949], ["O", 0.4354, 0.4171, 0.3079], ["O", 0.6531, 0.6535, 0.5416], ["Y", 0.8394, 0.5121, 0.8751], ["O", 0.0278, 0.1628, 0.0789], ["O", 0.8361, 0.1565, 0.9402], ["Y", 0.506, 0.8009, 0.3085], ["O", 0.092, 0.7676, 0.3929]]}, "run_times": ["r²SCAN and HSE06 on the channel's crystal in our DFT code (4 atoms): 11 s on 16 vCPUs (Intel Xeon).", "melt, quench and vibrations of the glass with PET-MAD, 6 runs (97 atoms): 1,298 to 1,517 s each on 4 vCPUs (AMD EPYC).", "r²SCAN relaxation of the glass in our DFT code, 6 runs (97 atoms): 218 to 1,048 s each on 16 vCPUs (AMD EPYC, Intel Xeon).", "levels of the glass in our DFT code, once with HSE06 and twice with dielectric-dependent PBE0, 6 runs (97 atoms): 359 to 1,038 s each on 16 vCPUs (Intel Xeon).", "melt and quench of the insulator on the channel with PET-MAD, 10 runs (277 atoms): 1,206 to 1,757 s each on 16 vCPUs (AMD EPYC).", "r²SCAN relaxation of the stack in our DFT code, 10 runs (367 atoms): 575 to 2,028 s each on 16 vCPUs (AMD EPYC, Intel Xeon)."]}